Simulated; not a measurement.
{"formula": "CaFe2O2(PO4)2", "space_group": "Fddd", "property": "plasma frequency and Fermi velocity", "method": {"name": "r²SCAN+U (U = 2.5 eV on Fe)", "program": "The DFT code and BoltzTraP2 26.3.1", "known_error": "In our tests on 28 metals, its plasma frequencies missed the measured ones by 13% in the median and were mostly too high, most of all in the magnets Fe and FeSn, at 1.7 and 2.6 times the measured."}, "notes": ["BoltzTraP2 interpolated the bands from 16393 irreducible k-points. The sums over the Fermi surface are at 300 K, without spin–orbit coupling. The plasma frequency is Drude's, unscreened. All electrons are taken to have one mean free path λ, which isn't calculated. Correlations that make electrons heavier are left out.", "These figures depend on the U, and this method can leave a real Mott insulator metallic.", "These are the figures of the magnetic order that is given, and can change much with that order.", "The remaining notes are on the crystal's structure and ground state.", "r²SCAN+U can choose the wrong magnetic order, or give one to a crystal that really has none."], "caution": "Some of these results are doubtful; see the notes after them.", "values": {"plasma_frequency_eV": 0.56, "rms_fermi_velocity_1e5_m_per_s": 2.42, "resistivity_times_mean_free_path_1e-16_ohm_m2": 414, "lowest_plasma_frequency_eV": 0.35, "highest_plasma_frequency_eV": 0.69, "resistivity_times_mean_free_path_along_best_axis_1e-16_ohm_m2": 293, "resistivity_times_mean_free_path_along_worst_axis_1e-16_ohm_m2": 748, "spin_polarisation_of_current_percent": 100}, "structure": {"origin_choice": 2, "cell": {"a": 7.266, "b": 11.534, "c": 15.581}, "sites": [["Ca", "8a", 0.125, 0.125, 0.125], ["Fe", "16d", 0.5, 0.5, 0.5], ["P", "16g", 0.125, 0.125, 0.3323], ["O", "16g", 0.125, 0.125, 0.5495], ["O", "32h", 0.0443, 0.3675, 0.5242], ["O", "32h", 0.109, 0.0178, 0.859]], "relaxed_in": "r²SCAN+U (U = 2.5 eV on Fe)", "starting_structure": "a calculated one from the Alexandria database"}, "ground_state": {"method": "r²SCAN+U", "program": "dft", "energy_above_hull_meV_per_atom": 118, "magnetic_order": "ferromagnetic", "kind_of_order_is_decided_in_this_method": false}, "notes_on_the_results": {"notes": ["The plasma frequency is 0.69 eV along b, 0.57 along a and 0.35 along c, with a root mean square of 0.56.", "The resistivity times λ is 293 × 10⁻¹⁶ Ω m² along b, 400 along a and 748 along c, with a harmonic mean of 414.", "The mean plasma frequency is 0.56 eV for the majority spin and 0.00 eV for the minority spin, which add in squares. In these sums the two spins have 0.02 and 0.00 states per eV and atom. With one relaxation time, the current's spin polarisation is 100%, in favour of the majority spin.", "In this method it has few carriers, whose number rests on a slight overlap of the bands, so these figures are only rough.", "The remaining notes are on the crystal's structure and ground state.", "Started from a learned potential's guess instead, DFT relaxes the crystal into another form, with space group Fddd and 11.07 Å³ per atom, which is 65 meV per atom lower, and which the energy above the hull doesn't count.", "The magnetic order is undecided, since the lowest states are too close to rank with confidence.", "The gap depends on the order: in r²SCAN+U and on the same k-points, another state, with opposed spins and no net moment, has a gap of 0.45 eV.", "The crystal comes out as a metal with its U, which suits insulators: a U favours moments, and an order of charges or orbitals that would open a gap can be missed."]}, "run_times": {"this_property": ["r²SCAN+U single point with band energies, 71 runs (30 atoms, 360 k-points, spin-polarised): from 55 s (bands at 48 k-points) to 3.4 min (bands at 386 k-points) on 16 vCPUs (AMD EPYC), summing to 2.6 h.", "BoltzTraP2, band interpolation and Boltzmann transport, 5 runs (30 atoms, 4 bands): from 3 s (48 irreducible k-points) to 31 s (2,045 irreducible k-points) on 4 vCPUs (AMD EPYC), summing to 48 s.", "BoltzTraP2, band interpolation and Boltzmann transport, 2 runs (30 atoms, 4 bands): 1.8 min (5,782 irreducible k-points) and 20 min (16,393 irreducible k-points) on 32 vCPUs.", "Together these used 53 vCPU-hours."]}}